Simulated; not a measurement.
{"material": "amorphous Hf oxynitride with 50% N", "nominal_atomic_percent": {"Hf": 38.46, "N": 30.77, "O": 30.77}, "how_its_cells_were_made": "The learned potential PET-MAD-S 1.6 cooled 6 melts of about 104 atoms (starting temperature 4400 to 4500 K) at 96 to 300 K/ps, with its pressure corrected to DFT's, to 45% of their starting temperature, and then to 300 K in a few ps. VASP, in r²SCAN+rVV10 without spin, then relaxed each glass's atoms and volume at 0 K. Springs kept the hot anions from pairing. So fast a quench leaves more disorder than a real glass has, and the composition may really crystallise or unmix.", "cells": 6, "density": {"method": "The volume that VASP's r²SCAN+rVV10 gave after the learned potential's quench.", "known_error": "It was 4% from the measured density (root mean square) in 45 oxide glasses and dense films.", "g_per_cm3": 10.1}, "thermal_conductivity": {"method": "Calculated by the harmonic theory of Allen and Feldman, in r²SCAN+rVV10 without spin, by our plane-wave PAW DFT code. That relaxed each cell's atoms again at its volume, to 0.003 eV/Å, and found its force constants by perturbation theory, at 500 eV and Γ. They were interpolated to 4×4×4 wavevectors, with the long-ranged forces of the Born charges. A mode's diffusivity sums its couplings to the others by the heat flux, and we gave that sum's delta function a Gaussian's standard deviation of 1.1 meV, which is four spacings of the lower half of the modes. The modes have Bose–Einstein statistics, and the structure is frozen at every temperature. Anharmonicity, the long free paths of sound waves, any electrons' heat and a film's interfaces are left out.", "known_error": "It usually reads low, and it failed its check on films. For about 55 bulk oxide glasses at room temperature, it gave a median 0.8 of the measured value, and 0.65 to 1.1 for eight in ten. About a quarter of those were measured as diffusivities, which we multiplied by our own heat capacities. For 19 oxide and nitride films the median was 0.8 too, but that range was 0.5 to 1.6, and it predicted the changes between one laboratory's films no better than assuming none. In–Zn and In–Ga–Zn oxides read 0.45 to 0.75, and no oxide of Hf or Zr could be checked. Other temperatures are nearly unchecked, and the cold values can be much lower still, as Si₃N₄'s was at 100 K.", "numerical_tests": "In tests on three to fourteen oxide cells each, other k-points, a higher cutoff or HSE06 moved the value at 300 K by under 2%. Twice the atoms moved Al₂O₃'s by 2%, and SiO₂'s by −1 ± 8%. VASP's force constants, with our own sum, agreed within 3% in two cells.", "cautions": ["Some of these results are doubtful; see the notes after them."], "at_300_k_w_per_m_k": 0.826, "its_standard_error_over_the_cells": 0.02, "by_cell_at_300_k_w_per_m_k": {"1": 0.833, "2": 0.85, "3": 0.887, "4": 0.763, "5": 0.814, "6": 0.809}, "thermal_diffusivity_at_300_k_mm2_per_s": 0.338, "by_temperature_w_per_m_k": {"100 K": 0.419, "150 K": 0.564, "200 K": 0.678, "250 K": 0.764, "300 K": 0.826, "400 K": 0.905, "500 K": 0.95, "600 K": 0.976}, "notes_on_the_results": {"cautions": ["In cells 1, 3 and 4, the Bragg reflections are near or over our limit for a glass, so there may be some crystalline order.", "In cell 3, some interpolated modes away from Γ are imaginary, and are left out."]}}, "minimum_thermal_conductivity": {"method": "Cahill and Pohl's formula, for comparison, with the speeds of sound from Voigt's averages of VASP's r²SCAN+rVV10 elastic constants. For those a learned potential proposed how the ions follow a strain.", "known_error": "For about 75 oxides and nitrides, the value at 300 K was a median 1.0 times the measured one, and 0.7 to 1.6 for eight in ten. Such cells' Young's moduli average about a fifth under the measured ones, so the speeds are probably a tenth low.", "longitudinal_and_transverse_speeds_km_per_s": [4.78, 2.48], "at_300_k_w_per_m_k": 0.89, "at_high_temperature_w_per_m_k": 0.99}, "thermodynamics": {"method": "Our harmonic sums over the same r²SCAN+rVV10 modes of our DFT code, at constant volume.", "known_error": "They weren't checked against measurements. They leave out anharmonicity, expansion, the glass transition and the configurational entropy.", "heat_capacity_j_per_g_k": {"100 K": 0.108, "150 K": 0.155, "200 K": 0.192, "250 K": 0.221, "300 K": 0.242, "400 K": 0.27, "500 K": 0.285, "600 K": 0.295}, "vibrational_entropy_at_300_k_j_per_k_and_mole_of_atoms": 21.0, "zero_point_energy_mev_per_atom": 67.4}, "vibrations": {"method": "Our sums over the same harmonic r²SCAN+rVV10 modes and Allen–Feldman diffusivities of our DFT code, with the cells pooled. A participation ratio is 1 where all atoms share a mode's energy equally.", "known_error": "They weren't checked against measurements. In four cells of various glasses, VASP's wavenumbers agreed within about 5 cm⁻¹ (root mean square). So small a cell describes the lowest band poorly, and overstates a localised mode's participation ratio.", "columns": ["per cent of the modes", "their mean diffusivity in mm²/s", "per cent of the conductivity at 300 K", "their mean participation ratio at Γ", "per cent of the infrared intensity at Γ, by the Born charges of every cell"], "by_wavenumber_per_cm": {"0 to 50": [2.1, 0.757, 6.2, 0.19, 0.2], "50 to 100": [9.1, 0.456, 16.1, 0.26, 0.7], "100 to 150": [12.3, 0.374, 17.5, 0.27, 1.5], "150 to 200": [9.6, 0.339, 12.0, 0.3, 2.3], "200 to 250": [7.7, 0.226, 6.2, 0.3, 4.7], "250 to 300": [4.7, 0.211, 3.4, 0.24, 9.9], "300 to 350": [5.5, 0.296, 5.2, 0.25, 14.5], "350 to 400": [5.9, 0.336, 5.9, 0.28, 15.1], "400 to 450": [6.2, 0.336, 5.8, 0.28, 12.0], "450 to 500": [6.7, 0.322, 5.5, 0.28, 12.4], "500 to 550": [6.4, 0.307, 4.7, 0.28, 8.3], "550 to 600": [6.3, 0.3, 4.0, 0.28, 6.8], "600 to 650": [4.5, 0.302, 2.6, 0.27, 3.9], "650 to 700": [3.5, 0.317, 1.9, 0.26, 2.1], "700 to 750": [3.9, 0.286, 1.7, 0.23, 2.2], "750 to 800": [3.1, 0.183, 0.8, 0.16, 1.7], "800 to 850": [2.0, 0.078, 0.2, 0.08, 1.1], "850 to 900": [0.5, 0.039, 0.0, 0.03, 0.4], "900 to 950": [0.1, 0.003, 0.0, 0.02, 0.0]}}, "dielectric_response": {"method": "Perturbation theory in r²SCAN+rVV10 by our DFT code, on a shifted 2×2×2 mesh, with the ions' part from the harmonic modes at Γ. One soft mode can dominate that part in a cell, so these are medians over every cell.", "known_error": "These weren't themselves checked against measurements. In 356 oxide cells both constants were a median 2% above those of a method in VASP, whose static constant erred by about 25% against measured oxides. That one was 1.6 to 1.8 times too high for five of nine films with much La or Zr, and only 0.4 to 0.6 of the four highest measured constants, those of Nb₂O₅, SrTa₂O₆, LaLuO₃ and a bismuth borate.", "electronic_dielectric_constant": 6.14, "static_dielectric_constant": 26.1, "mean_born_charges_e": {"Hf": 4.91, "N": -3.38, "O": -2.74}}, "notes_on_the_results": {"remarks": ["2 of the 6 melts showed Bragg peaks at first, and ended amorphous only when cooled again, faster."]}, "run_times": ["r²SCAN+rVV10 relaxation, perturbation theory with a field and Allen–Feldman sums in our DFT code, 6 runs (104 atoms): 923 to 1,342 s each on 16 vCPUs (AMD EPYC)."]}